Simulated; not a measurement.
{"step": "Ir(MeCp)* + H* → Ir* + MeCpH*", "abbreviations": {"MeCpH": "1-methylcyclopentadiene, C6H8", "MeCp": "methylcyclopentadienyl, C6H7"}, "face": "Ir(111)", "about": "Part of a network of reactions for the thermal atomic layer deposition of Ir on itself. The slab was cut from the crystal at rev-vdW-DF2's lattice (a = 3.859 Å), and is 11.1 Å thick, with its lowest 67% of atoms held. In rev-vdW-DF2's tests of this slab with Cl, CO and an adatom, a finer k-mesh than the energies' moved an energy of adsorption by up to 0.02 eV (1.0%), a wider cell (where the site was the same) by 0.05 eV (2.3%), and more held layers by 0.06 eV (2.9%), where the percentages are of those energies' mean size.", "method": "Plane-wave PAW DFT in our DFT code. rev-vdW-DF2 made the structures and vibrations, from starts that learned potentials proposed, and r²SCAN+rVV10, optB88-vdW and RPBE are single points on those structures. optB88-vdW is close kin to rev-vdW-DF2, so their agreement shows little, and RPBE has no dispersion, so it binds large fragments too weakly. A star marks what is adsorbed. Each fragment is alone in its cell on a clean face, where a film that grows is crowded and rough. Energies are electronic, with no zero-point energy unless they say so. The slab is Ir96, with its lowest 64 atoms held, in a cell of 1.03 nm² by 30 Å, with a dipole correction. Its k-mesh is 2×2 shifted for structures and 3×3 shifted for energies, which are extrapolated from a Gaussian smearing of 0.2 eV. Each energy had a search for lower electronic states. rev-vdW-DF2's also tested for a magnet, and the other methods have spin only where it found one. Wavenumbers are with the slab held still, so by the reduced mass the stretch of a bond to one of its atoms is too low, by up to about half where that atom is much the lighter. Reactants and products are each at their lowest found, and apart, from runs that aren't among those timed here. Atoms count as bonded within 1.22 times the sum of their covalent radii plus 0.1 Å, and hollows of different stacking aren't told apart.", "search": "The learned potential PET-MAD began 32 scans, and refined the lowest. Another learned potential climbed from 32 copies of the lowest tops. DFT tried 2 of the lowest paths, and a lower one may exist. Moves between sites and conformers are taken to be faster than the step. One calculator jumped between all these structures, which is the likely cause of any warning on its trajectory's energy.", "known_errors": ["Against 15 barriers of small molecules on Ru, Rh, Ir and NiAl, derived from measurements (three are those of functionals that match molecular beams, one of them RPBE), the mean absolute error was 0.41 eV (46% of the mean size) in rev-vdW-DF2, 0.50 (55%) in r²SCAN+rVV10, 0.35 (39%) in optB88-vdW and 0.16 (18%) in RPBE. On average rev-vdW-DF2 put the 7 from the gas 0.56 eV (77%) too low, the 5 splittings on the surface 0.29 eV (31%) too low and the 3 recombinations 0.28 eV (22%) too high. In rev-vdW-DF2, 29 differences between them of over 0.2 eV (0.87 on average) were 58% off, and 86% had the right sign. So rev-vdW-DF2 missed our pass mark (0.2 eV and 25%, with differences under 50% off and 85% right in sign). RPBE met it. Trends between faces are barely tested. No measured case had a halogen, a precursor or a large ligand, or was on Mo or a silicide.", "In all 26 whole reactions that were checked against tabulated enthalpies (of metal halides, carbonyls and RuO₄), all four methods put the way from the gaseous precursor to the film too far uphill, by a mean 1.6 to 1.9 eV a molecule (47% to 57% of the mean size). Their spread doesn't show this error, and how it's shared among the steps is unknown.", "A random 162 steps were searched again on PET-MAD alone, about three times as hard and from another seed. In rev-vdW-DF2 its top was over 0.1 eV lower (about 14% of a typical barrier) in 24, and that much higher in 11. Only 10 of the lower ones were converged saddles that lead to the products, and those were at most 0.5 eV lower.", "As a test of the program alone, VASP made r²SCAN+rVV10 single points on the same structures for 1099 steps of smaller fragments without spin. Its barriers differed from our DFT code's by a mean 0.004 eV (0.6% of their mean size), and by at most 0.03."], "outcome": "The top is a saddle that was converged on DFT's forces, with a negative curvature along its mode. DFT relaxations from its two sides gave the structures before and after it. Those could stop at 0.05 eV/Å, so either may be a shelf and no true minimum. It's the highest point of a path of several stages, not all of which DFT followed.", "top_above_the_reactants_eV": {"rev-vdW-DF2": 1.92, "r²SCAN+rVV10": 2.06, "optB88-vdW": 1.96, "RPBE": 2.47, "range": "0.55 eV, 26% of their mean size (0.14 eV without RPBE)"}, "reaction_energy_eV": {"rev-vdW-DF2": 1.05, "r²SCAN+rVV10": 1.14, "optB88-vdW": 1.06, "RPBE": 1.72, "range": "0.67 eV, 54% of their mean size (0.09 eV without RPBE)", "signs": "agree"}, "rates": {"about": "By transition-state theory, at kT/h over the highest in free energy of the top and the two sides, with no tunnelling, diffusion or count of equivalent paths. Where two fragments meet, a constant is per site, and is to be multiplied by both coverages. The adsorbate's atoms vibrate harmonically on a rigid slab, with imaginary modes and those under 50 cm⁻¹ raised to that, which understates the entropy of what is loosely bound.", "°C": [200, 300, 400], "forward": {"rev-vdW-DF2_zero_point_change_to_the_top_eV": -0.07, "rev-vdW-DF2_prefactor_over_the_top_at_300_°C_per_s": "1.4e+11", "log10_rate_constant_per_s": {"rev-vdW-DF2": [-8.5, -5.1, -2.7], "r²SCAN+rVV10": [-10.0, -6.3, -3.7], "optB88-vdW": [-8.9, -5.5, -3.0], "RPBE": [-14.3, -9.9, -6.8], "range": [5.8, 4.8, 4.1], "range_without_RPBE": [1.5, 1.2, 1.0]}}, "backward": {"rev-vdW-DF2_zero_point_change_to_the_top_eV": -0.16, "rev-vdW-DF2_prefactor_over_the_top_at_300_°C_per_s": "9.9e+12", "log10_rate_constant_per_s": {"rev-vdW-DF2": [5.3, 6.7, 7.7], "r²SCAN+rVV10": [4.8, 6.3, 7.3], "optB88-vdW": [5.0, 6.5, 7.5], "RPBE": [6.6, 7.8, 8.7], "range": [1.8, 1.5, 1.4], "range_without_RPBE": [0.5, 0.4, 0.4]}}}, "in_rev-vdW-DF2": {"apart": {"Ir(MeCp)*": "Ir to 3 Ir", "H*": "H to 1 Ir", "Ir*": "Ir to 3 Ir", "MeCpH*": "C to 1 Ir (×4)"}, "along_the_path": {"before": {"eV_against_the_top_on_the_structures_mesh": -0.89, "parting_Ir1–C9_Å": 2.08, "forming_C7–H15_Å": 3.42, "bonded": "Ir to 3 Ir; C to 1 Ir (×2); H to 1 Ir"}, "top": {"eV_against_the_top_on_the_structures_mesh": 0.0, "parting_Ir1–C9_Å": 2.09, "forming_C7–H15_Å": 1.49, "bonded": "Ir to 3 Ir; C to 1 Ir (×2)"}, "after": {"eV_against_the_top_on_the_structures_mesh": -0.38, "parting_Ir1–C9_Å": 2.11, "forming_C7–H15_Å": 1.1, "bonded": "Ir to 3 Ir; C to 1 Ir (×2)"}}, "at_the_top": {"bonds_to_the_slab_Å": {"Ir1–Ir(s)": [2.44, 2.68, 2.82], "C6–Ir(s)": [2.19], "C13–Ir(s)": [2.14]}, "own_bonds_Å": {"C2–C6": 1.53, "Ir1–C7": 2.32, "C6–C7": 1.54, "Ir1–C9": 2.09, "C7–C9": 1.47, "Ir1–C11": 2.29, "C9–C11": 1.44, "C6–C13": 1.54, "C11–C13": 1.5, "Ir1–H15": 1.68}, "bader_charge_e": 0.05, "bader_charges_e": {"Ir1": 0.16, "C2": 0.02, "C6": -0.06, "C7": -0.05, "C9": -0.12, "C11": -0.07, "C13": -0.09}, "work_function_eV": {"clean": 5.75, "with_it": 4.41}, "d_band_centre_of_the_bonded_atoms_when_clean_eV": -2.13, "largest_move_of_a_slab_atom_Å": 0.19, "wavenumbers_cm-1": "686i 40 78 112 155 174 211 244 281 294 305 340 466 571 602 616 704 724 795 809 861 869 939 953 979 1008 1029 1038 1093 1127 1181 1230 1289 1327 1343 1414 1425 1742 2880 2902 2955 2999 3036 3063 3093", "structure_Å": "Ir1 0.00 0.00 2.07; C2 -1.34 -4.23 3.09; H3 -0.97 -5.18 2.68; H4 -2.44 -4.27 3.10; H5 -0.98 -4.14 4.14; C6 -0.82 -3.05 2.26; C7 -1.14 -1.76 3.04; H8 -2.11 -1.71 3.57; C9 0.08 -1.30 3.70; H10 0.15 -0.81 4.68; C11 1.16 -1.79 2.89; H12 2.21 -1.62 3.13; C13 0.71 -3.02 2.15; H14 1.18 -3.92 2.61; H15 -1.56 -0.61 2.20; Ir(s) 1.25 1.35 0.13; Ir(s) -0.11 -1.03 -0.14; Ir(s) -1.46 1.34 0.07; Ir(s) -1.47 -3.35 0.19; Ir(s) 1.26 -3.36 0.11"}}, "run_times": ["a search for a fragment's poses with the learned potential PET-MAD (110 atoms): 206 s on 16 vCPUs (AMD EPYC).", "a search for a step's saddles with the learned potential PET-MAD, 2 runs (111 atoms): 2,540 to 4,186 s each on 16 vCPUs (AMD EPYC).", "rev-vdW-DF2 search for a saddle and its ends in our DFT code, with the learned potential PET-MAD choosing the steps (111 atoms): 1,232 s on 16 vCPUs (AMD EPYC).", "rev-vdW-DF2 relaxation of a slab in our DFT code (96 atoms): 58 s on 16 vCPUs (AMD EPYC).", "rev-vdW-DF2 single point on a slab in our DFT code, with a search for lower electronic states, 3 runs (96 to 111 atoms): 37 to 494 s each on 16 vCPUs (AMD EPYC).", "r²SCAN+rVV10 single point on a slab in our DFT code, with a search for lower electronic states, 2 runs (96 to 111 atoms): 256 to 276 s each on 16 vCPUs (AMD EPYC).", "optB88-vdW single point on a slab in our DFT code, with a search for lower electronic states, 2 runs (96 to 111 atoms): 70 to 83 s each on 16 vCPUs (AMD EPYC).", "RPBE single point on a slab in our DFT code, with a search for lower electronic states, 2 runs (96 to 111 atoms): 52 to 64 s each on 16 vCPUs (AMD EPYC).", "searches for saddles and their ends with a learned potential, and not DFT (111 atoms): 33 s on one shared H100.", "rev-vdW-DF2 force constants of an adsorbate by finite differences in our DFT code, 3 runs (111 atoms): 719 to 920 s each on 16 vCPUs (AMD EPYC)."]}